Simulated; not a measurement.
{"formula": "Ru", "space_group": "P6_3/mmc", "property": "the elastic constants, and the bulk, shear and Young's moduli", "method": {"name": "small strains, starting from the crystal as relaxed in r²SCAN+D3", "program": "our DFT code", "run_in": "r²SCAN+D3", "as_run": ["Our DFT code strained the relaxed crystal, in r²SCAN+D3."], "in_general": "The cell is strained slightly along each independent direction, its atoms are relaxed, and the elastic constants are read from the stresses, in the ground state's own method and magnetic order. The moduli are Hill's means for a dense polycrystal at 0 K. They say how a perfect crystal gives at first, and nothing of when it yields or breaks. Our DFT code, VASP or ABINIT gives the forces and stresses, and our own scripts fit the constants to them. Outside our DFT code they also relax the atoms, and they correct VASP's stress for its cutoff."}, "notes": ["Our DFT code strained the relaxed crystal, in r²SCAN+D3."], "structure": {"cell": {"a": 2.694, "c": 4.249}, "sites": [["Ru", "2c", "1/3", "2/3", 0.25]], "relaxed_in": "r²SCAN+D3", "starting_structure": "a measured one from the Crystallography Open Database"}, "values": {"bulk_modulus_in_GPa": 351, "shear_modulus_in_GPa": 216, "Young's_modulus_in_GPa": 538}, "notes_on_the_results": {"notes": ["Elastic constants in GPa (atoms relaxed under strains of about 2%, x along a and y in the plane of a and b): C₁₁ = 632, C₁₂ = 206, C₁₃ = 192, C₃₃ = 715, C₄₄ = 205.", "A polycrystal, by Hill's mean: bulk modulus 351 GPa, shear modulus 216 GPa, Young's modulus 538 GPa, Poisson's ratio 0.24."]}, "run_times": {"this_calculation": ["Our DFT code, r²SCAN+D3 relaxation in a fixed cell for the elastic constants, 4 runs (2 atoms, 17,100 k-points): from 5 s (1 step) to 46 s (3 steps) on 16 vCPUs, summing to 82 s."]}}